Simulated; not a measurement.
{"formula": "Mn4Co8Ga3Ge", "space_group": "R-3m", "property": "electric field gradients and quadrupole couplings", "method": {"name": "r²SCAN", "program": "dft", "known_error": "In our tests on 74 crystals, none a known magnet or with a U, 83 quadrupole couplings lay typically 10% from the measured ones, but small ones can be far off, and in four salts with nearly degenerate d orbitals Fe's Mössbauer splittings were mostly 1.6 to 3 times too large."}, "notes": ["The gradients are for atoms at rest. Vzz is the tensor's principal value of largest size. A coupling is the size of eQVzz/h, for the isotope's tabulated quadrupole moment Q (Stone, IAEA, INDC(NDS)-0833, 2021). A site's number counts its element's sites in the structure's order.", "The gradients are those of the magnetic state, whose order, uneven filling of the orbitals or slight distortion can give a site a gradient or an asymmetry that the structure's symmetry forbids. Where it makes a site's atoms differ, the largest is given. An NQR line leaves out the hyperfine field of that order, which would split it.", "The remaining notes are on the crystal's structure and ground state.", "r²SCAN puts the magnetic metals Cr, Fe and Co too low in energy beside many of their compounds, so one that has been made can seem unstable, most of all where that element is among its competing phases.", "r²SCAN can give a metal moments that are too large, or that the real one lacks, and can choose the wrong order."], "caution": "Some of these results are doubtful; see the notes after them.", "values": {"sites": {"Mn1": {"Vzz_1e21_V_per_m2": -0.02}, "Mn2": {"Vzz_1e21_V_per_m2": 0.08, "asymmetry": 0.0, "isotope": "55Mn", "quadrupole_coupling_size_MHz": 0.624, "highest_NQR_line_MHz": 0.187}, "Co1": {"Vzz_1e21_V_per_m2": 0.07, "asymmetry": 0.0, "isotope": "59Co", "quadrupole_coupling_size_MHz": 0.695, "highest_NQR_line_MHz": 0.149}, "Co2": {"Vzz_1e21_V_per_m2": -0.75, "asymmetry": 0.0, "isotope": "59Co", "quadrupole_coupling_size_MHz": 7.62, "highest_NQR_line_MHz": 1.63}, "Co3": {"Vzz_1e21_V_per_m2": -0.05, "asymmetry": 0.0, "isotope": "59Co", "quadrupole_coupling_size_MHz": 0.507, "highest_NQR_line_MHz": 0.109}, "Co4": {"Vzz_1e21_V_per_m2": 0.7, "asymmetry": 0.0, "isotope": "59Co", "quadrupole_coupling_size_MHz": 7.15, "highest_NQR_line_MHz": 1.53}, "Ga1": {"Vzz_1e21_V_per_m2": 0.03}, "Ga2": {"Vzz_1e21_V_per_m2": 0.02}, "Ge": {"Vzz_1e21_V_per_m2": -0.38, "asymmetry": 0.0, "isotope": "73Ge", "quadrupole_coupling_size_MHz": 1.82, "highest_NQR_line_MHz": 0.303}}}, "structure": {"cell": {"a": 4.015, "c": 39.336}, "sites": [["Mn", "6c", 0, 0, 0.1244], ["Mn", "6c", 0, 0, 0.3751], ["Co", "6c", 0, 0, 0.0625], ["Co", "6c", 0, 0, 0.1869], ["Co", "6c", 0, 0, 0.3125], ["Co", "6c", 0, 0, 0.4381], ["Ga", "3a", 0, 0, 0], ["Ga", "6c", 0, 0, 0.25], ["Ge", "3b", 0, 0, 0.5]], "relaxed_in": "r²SCAN", "starting_structure": "a calculated one from the Materials Project"}, "ground_state": {"method": "r²SCAN", "program": "dft", "energy_above_hull_meV_per_atom": 1, "magnetic_order": "ferromagnetic", "kind_of_order_is_decided_in_this_method": false}, "notes_on_the_results": {"notes": ["By Löwdin's projections, Ga1's p orbital along the axis of Vzz holds 0.95 electrons, and the two across it 0.95 each on average; Ga2's p orbital along the axis of Vzz holds 0.96 electrons, and the two across it 0.95 each on average. These counts move charge from anions to cations, so they compare only between sites with like neighbours, and to about 0.03 electron. In our tests an imbalance of under 0.2 electron followed the gradient poorly.", "At Mn1, Mn2, Co1, Co2, Co3, Co4 and Ge, a coarser mesh of k-points may change the gradient by up to a quarter, or by 0.04 × 10²¹ V/m² where it is small.", "At Mn1 the asymmetry comes out as 0.00, and 55Mn's coupling and highest NQR line as 0.143 and 0.043 MHz. Only Vzz is given as a value, and it shows only that the gradient is near zero, since in a metal so small a one may be mostly the k-mesh's noise.", "At Ga1 the asymmetry comes out as 0.00, with Vzz along c (towards a neighbouring Co), and 69Ga's coupling and highest NQR line as 0.142 and 0.071 MHz. Only Vzz is given as a value, and it shows only that the gradient is near zero, since in a metal so small a one may be mostly the k-mesh's noise.", "At Ga2 the asymmetry comes out as 0.00, with Vzz along c (towards a neighbouring Co), and 69Ga's coupling and highest NQR line as 0.089 and 0.045 MHz. Only Vzz is given as a value, and it shows only that the gradient is near zero, since in a metal so small a one may be mostly the k-mesh's noise.", "The remaining notes are on the crystal's structure and ground state.", "The magnetic order is undecided, since the lowest states are too close to rank with confidence."]}, "run_times": {"this_property": ["r²SCAN single point with electric field gradients, 2 runs (16 atoms, spin-polarised): 38 s (432 k-points) and 54 s (1,024 k-points) on 16 vCPUs (AMD EPYC).", "r²SCAN single point (16 atoms, 1,352 k-points, spin-polarised): 3.4 min on 16 vCPUs (Intel Xeon).", "Together these used 79 vCPU-minutes."]}}